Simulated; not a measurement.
{"formula": "YCuSnSe3", "space_group": "P2_1/m", "property": "orbital make-up of the electronic states", "method": {"name": "r²SCAN, with Löwdin's projections of the states", "program": "our DFT code", "known_error": "In our tests on 61 crystals, our DFT code and VASP agreed within 0.05 eV on a centre and 1 point on a share nine times in ten, but another choice of orbitals often changes a share by 10 to 60% of itself, and typically moves a centre by 0.1 eV, or by 0.3 for an early metal's d and 0.7 for a metal's p."}, "notes": ["Our DFT code projects the states on free atoms' orbitals, made orthogonal by Löwdin's method, and our own script averages over energy, so counts and shares are approximate.", "A shell's centre is the mean energy of the middle 80% of its filled states, over all its element's atoms, and its marks are the means around their 10% and 90% points. Its count includes its share of the bonds, so a formally empty shell has one too.", "Energies are from the valence-band top, and states are counted down to −12 eV, or −17 for Y 4d, Sn 5s, Sn 5p and Se 4p. A shell may have gaps between its marks, so its centre is a mean and needn't be a level. Weight in a distant band can pull a mark far out, and the centre too.", "The shares of the highest filled and the lowest empty state are means over any states that are degenerate with them. Those within 0.3 eV can differ, since a flatter band nearby can outweigh that state.", "The rest of the states lies in shells that aren't named, such as most elements' outer s, or in no orbital, as between the atoms. Most metals' empty p shells aren't projected on, so their neighbours' counts and shares take in part of that weight.", "The d shell of Y is wide enough to take in part of the neighbours' states, so its weight in the filled states can be too high.", "These states are calculated without spin–orbit coupling, which would split Se 4p and Sn 5p.", "The remaining notes are on the crystal's structure and ground state.", "r²SCAN puts Cu's and Ag's filled d levels too high, so such a compound's gap is typically 0.6 to 1.1 eV too narrow, and can close."], "caution": "The crystal's structure or ground state is in some doubt; see the notes after the results.", "values": {"filled_shells": {"Y 4d": {"electrons_per_atom": 1.9, "centre_eV": null, "lower_mark_eV": null, "upper_mark_eV": -1.1}, "Cu 3d": {"electrons_per_atom": 9.8, "centre_eV": -2.06, "lower_mark_eV": -3.5, "upper_mark_eV": -0.8}, "Sn 5s": {"electrons_per_atom": 1.9, "centre_eV": -6.01, "lower_mark_eV": -8.1, "upper_mark_eV": -1.4}, "Sn 5p": {"electrons_per_atom": 1.5, "centre_eV": null, "lower_mark_eV": null, "upper_mark_eV": -1.6}, "Se 4p": {"electrons_per_atom": 4.7, "centre_eV": -2.93, "lower_mark_eV": -5.1, "upper_mark_eV": -0.9}}, "shares_within_0.3_eV_of_the_valence_band_top_percent": {"Se 4p": 49, "Cu 3d": 38, "Y 4d": 4, "Sn 5s": 4, "Sn 5p": 3, "the rest": 2}, "shares_within_0.3_eV_of_the_conduction_band_bottom_percent": {"Y 4d": 42, "Sn 5p": 34, "Se 4p": 8, "Cu 3d": 3, "the rest": 12}, "shares_of_the_highest_filled_state_percent": {"Se 4p": 53, "Cu 3d": 36, "Sn 5s": 5, "Y 4d": 3, "Sn 5p": 2, "the rest": 2}, "shares_of_the_lowest_empty_state_percent": {"Y 4d": 59, "Sn 5p": 17, "Se 4p": 8, "Cu 3d": 3, "the rest": 13}}, "structure": {"cell": {"a": 8.479, "b": 4.022, "c": 8.912, "beta": 103.37}, "sites": [["Y", "2e", 0.1727, 0.25, 0.1702], ["Cu", "2e", 0.578, 0.25, 0.5773], ["Sn", "2e", 0.684, 0.25, 0.2372], ["Se", "2e", 0.0693, 0.25, 0.8363], ["Se", "2e", 0.2763, 0.25, 0.4945], ["Se", "2e", 0.5992, 0.25, 0.8618]], "relaxed_in": "r²SCAN", "starting_structure": "a calculated one from the Open Quantum Materials Database"}, "ground_state": {"method": "r²SCAN", "program": "our DFT code", "energy_above_hull_meV_per_atom": 57, "magnetic_order": "none"}, "notes_on_the_results": {"notes": ["Part of Y 4d lies far down, among the s bands, which pull its lower mark down to −11.7 eV, and can pull its centre too, which comes out at −3.64 eV, so neither is given as a value.", "Part of Sn 5p lies far down, among the s bands, which pull its lower mark down to −12.3 eV, and can pull its centre too, which comes out at −4.54 eV, so neither is given as a value.", "The remaining notes are on the crystal's structure and ground state.", "The crystal's relaxation moved far from the starting structure."]}, "run_times": {"this_property": ["Our DFT code, r²SCAN single point with density of states (12 atoms, 54 k-points, 686-point k-mesh for the density of states): 35 s on 16 vCPUs (Intel Xeon)."]}}